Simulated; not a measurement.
{"property": "binding of a point defect to a dislocation", "host": "ZnSe", "host_structure": "zinc-blende", "dislocation": "30° Shockley partial", "burgers_vector": "1/6⟨112⟩, 2.31 Å long", "line": "⟨110⟩", "glide_plane": "{111}", "core": "Se core", "form": "a bonding that the learned potential proposed", "defect": "Hg in place of Zn", "series": ["Substitutes for Zn, and its vacancy, at the 30° Shockley partial (Se core) in ZnSe, by defect", "Hg in place of Zn at the dislocations of ZnSe, by dislocation"], "definition": "The defect's energy in the perfect crystal less that at its best place found at the core, each over the same cell without it, so that a positive value means attraction. The defect is defined by the atoms added and removed, and may take any shape. The main value has the Fermi level at the middle of each method's own gap, and on each side the charge that HSE06 makes stable there, among those found. The cores' own bands keep their filling.", "cell": "A periodic cell of 576 atoms, 16.0 Å long along the line, has two straight dislocations of opposite sign, joined by a ribbon of intrinsic stacking fault. Each lies 19 Å from the nearest other, and the cell was strained to cancel its mean stress, except along the line. The two cores are chemically unlike, and can carry opposite charges, which shifts each one's electrostatic potential. One dislocation takes the defect.", "method": "Plane-wave PAW DFT in our DFT code, at 0 K, with no vibrations or spin–orbit coupling. Every run has a cutoff of 330 eV (the middle of its fade, and below the program's default for many elements), with our DFT code's larger frozen core for Se, and Gaussian smearing of 0.01 eV. r²SCAN relaxed the structures, at its own lattice. The values in HSE06 and a dielectric-dependent r²SCAN hybrid (15.6% exact exchange, which is 1/ε∞ in r²SCAN) are single points on those. Each supercell's energy follows our DFT code's search for lower electronic states, magnetic ones included. The reference is a perfect supercell of 576 atoms with the same length along the line. Forces are under 0.02 eV/Å, at the k-point (¼, ¼, ¼). Charged cells have Kumagai and Oba's correction, with r²SCAN's static permittivity (a mean of 9.5), and the two cells are aligned by the potential at the atoms farthest from the cores. A charge counts only where our own test finds its carriers bound to the defect, and not spread through the cell or along a core. A carrier that only a hybrid's own relaxation would trap is missed.", "search": "At the core the learned potential PET-MAD made 62 relaxations, from unlike sites and from random leaps. At each charge of the main search another learned potential relaxed 42 starts. DFT relaxed 24 structures: the lowest of those and some sites picked for their strain or bonding, and at other charges its own lowest and some with a bond opened. The perfect crystal was searched likewise, with 4 in DFT.", "known_errors": "This kind of calculation missed its small check against measurements. In Si, r²SCAN binds neutral O 44% and neutral B 90% more strongly than measured, and neutral Au 53% more weakly, though measurements average over sites. A weaker check of sites, mostly against images of nitride alloys, passed with 9 of 10: in eight cases in GaN, AlN and diamond (four from one experiment) r²SCAN puts the solute on the observed side of the core, as its size alone would, and in GaN it picks the dislocation that gathers more Al, but not the one that gathers more Mg. Binding energies in other hosts, and the charge levels, are unchecked. In 15 repeats, a cell with 1.8 times the atoms changed r²SCAN's binding by 0.025 eV (3%) on average, and by up to 0.08 eV (20%) for a charged dopant in GaAs. In 5, a longer line changed it by 0.016 eV (1%) on average. In 29 random cases, two searches from different seeds, one twice as wide and neither with exchanges of atoms, gave main values within 0.05 eV in 25. For a vacancy and an interstitial in SiC they differed by 0.6 and 0.7 eV (19 and 66%). In 6 cases the energy at some charge differed by over 0.1 eV, so the other charges and the levels are less sure. On 67 bindings in 14 semiconductors, r²SCAN in VASP differed by 0.024 eV (2%) on average, and at most by 0.18 eV (43%), for Cu in InP. That leaves out five in which VASP ended in another spin state, and those in which it gave no value. In 58 tests of r²SCAN, PBEsol and RPBE on small cells, these settings gave forces within 0.5% of those at 600 eV with the default cores.", "charge": {"at_the_core": 0, "in_the_perfect_crystal": 0}, "binding_energy_eV": {"r²SCAN": 0.23, "HSE06": 0.2, "dielectric-dependent r²SCAN hybrid": 0.22}, "by_charge": {"+3": {"r²SCAN at the core": "4 Se at 2.58–3.05 Å, 1.0 μB, but not stable while the clean core is neutral, so the core itself may hold these carriers", "r²SCAN in the perfect crystal": "not calculated"}, "+2": {"r²SCAN at the core": "4 Se at 2.54–2.86 Å, 0.0 μB, but not stable while the clean core is neutral, so the core itself may hold these carriers", "r²SCAN in the perfect crystal": "leaves holes in a band"}, "+1": {"r²SCAN at the core": "4 Se at 2.52–3.10 Å, 1.0 μB, but not stable while the clean core is neutral, so the core itself may hold these carriers", "r²SCAN in the perfect crystal": "not calculated"}, "0": {"r²SCAN at the core": "4 Se at 2.62–2.79 Å, 0.0 μB", "r²SCAN in the perfect crystal": "4 Se at 2.63 Å, 0.0 μB", "binding_eV": {"r²SCAN": 0.23, "HSE06": 0.2}}, "−2": {"r²SCAN at the core": "leaves electrons in a band", "r²SCAN in the perfect crystal": "leaves electrons in a band"}}, "charge_levels": {"about": "Transitions between the charges that count, in eV above the perfect crystal's valence edge, so with no shallow, hydrogen-like ones. HSE06 has only the charges that r²SCAN makes stable, or nearly so, in or near its gap, at the core or in the crystal. The core's are given only within the window in which the clean core stays neutral, as judged by the clean array's bands and by opening or forming a bond to trap two carriers, with like trials of one. Here it's narrowed by a deeper trap, which separate runs found by relaxing a guest's charged form without the guest.", "r²SCAN": {"crystal's_gap": 1.88, "in_the_perfect_crystal": "none found", "window": [0.73, 1.77], "at_the_core": "none found", "binding_eV_with_the_Fermi_level_at_the_window's_ends": [0.23, 0.23]}, "HSE06": {"crystal's_gap": 2.42, "in_the_perfect_crystal": "none found", "window": [1.09, 2.31], "at_the_core": "none found", "binding_eV_with_the_Fermi_level_at_the_window's_ends": [0.2, 0.2]}}, "by_place": {"about": "r²SCAN's binding at each unlike place that it relaxed, with the charge 0 there and in the perfect crystal.", "columns": ["x from the core's middle (Å)", "y", "the clean site's volume (% over the crystal's)", "nearest atoms", "binding (eV)"], "rows": [[-1.4, 3.4, 3.0, "4 Se at 2.62–2.79 Å", 0.23], [2.1, 3.5, 4.1, "4 Se at 2.63–2.75 Å", 0.21], [-0.1, 0.3, -2.1, "4 Se at 2.52–3.04 Å", 0.2], [-0.4, 0.3, -2.2, "4 Se at 2.52–3.00 Å", 0.17], [-0.2, 0.2, -2.1, "5 Se at 2.53–3.10 Å", 0.17], [10.8, -9.3, 0.0, "4 Se at 2.63–2.64 Å", 0.0, "between the dislocations"]]}, "structures_in_r²SCAN": {"about": "Of the main states. Atoms are given in Å from the guest, with z along the line, and at the core y normal to {111}. The crystal's nearest neighbours are 2.45 Å apart. A Löwdin charge depends on its basis, and suits only a comparison of the two places.", "clean_core": {"period_ang": 8.01, "in_8.01_ang_of_line": {"rings_of_3_4_5_or_7_atoms": {"4": 1}, "atoms_without_their_four_usual_neighbours": {"Se bonded to 3 Zn": 2}}, "shortest_and_longest_bonds_ang": {"Zn–Se": [2.36, 2.58]}, "least_and_greatest_bond_angle_deg": [85, 134]}, "at_the_core": {"ang_from_the_core's_middle": 3.7, "side": "away from the extra half-plane (stretched)", "clean_site's_Voronoi_volume_percent_over_the_crystal's": 3.0, "clean_site's_neighbours": {"Se": 4}, "nearest_atoms": "4 Se at 2.62–2.79 Å", "ang_off_its_site": 0.17, "host_atoms_that_moved_over_0.3_bonds": 0, "Lowdin_charge_e": 1.09, "moment_added_to_the_cell_muB": 0.0, "atoms": ["Hg 0.00 0.00 0.00", "Se 1.23 -0.64 -2.23", "Se 1.35 -0.63 2.18", "Se -2.59 -0.55 -0.27", "Se 0.00 2.79 -0.04", "Se -0.46 -3.78 -0.50", "Zn 0.00 0.29 3.98", "Zn 3.54 0.20 -1.87", "Zn 0.71 -3.10 -2.44", "Zn -3.61 0.34 1.75", "Zn -2.70 -3.01 -0.60", "Zn -0.01 0.29 -4.13", "Zn 3.61 0.28 2.17", "Zn -1.16 3.60 1.93", "Zn 2.32 3.56 0.06", "Zn 1.68 -3.11 2.39", "Zn -3.60 0.35 -2.30", "Zn -1.15 3.58 -2.06"]}, "in_the_perfect_crystal": {"nearest_atoms": "4 Se at 2.63 Å", "ang_off_its_site": 0.0, "host_atoms_that_moved_over_0.3_bonds": 0, "Lowdin_charge_e": 1.1, "moment_added_to_the_cell_muB": 0.0, "relaxation_volume_from_the_cell's_pressure_ang3": 11.8, "atoms": ["Hg 0.00 0.00 0.00", "Se 1.24 -0.88 -2.15", "Se 1.24 -0.88 2.15", "Se 0.00 2.63 0.00", "Se -2.48 -0.88 0.00", "Zn 0.00 0.00 -4.05", "Zn 0.00 0.00 4.05", "Zn 2.34 3.31 0.00", "Zn 3.52 0.00 -2.03", "Zn 3.52 0.00 2.03", "Zn -2.34 -3.32 0.00", "Zn -1.17 3.31 -2.03", "Zn 1.17 -3.32 -2.03", "Zn -1.17 3.31 2.03", "Zn -3.52 0.00 -2.03", "Zn 1.17 -3.32 2.03", "Zn -3.52 0.00 2.03"]}}, "run_times": ["r²SCAN relaxation of the host alone in the dipole's cell, with a search for lower electronic states, in our DFT code (576 atoms): 45 s on one H100.", "a search of a defect's sites and shapes, with the learned potential PET-MAD, 2 runs (576 atoms): 192 to 325 s each on 16 vCPUs (AMD EPYC 9755).", "r²SCAN relaxation of the defect in the dipole's cell, with a search for lower electronic states, in our DFT code, 24 runs (576 atoms): 43 to 293 s each on one H100.", "relaxations with a learned potential, and not DFT, 8 runs (576 atoms): 5 to 10 s each on one shared H100.", "r²SCAN relaxation of the host after the guest has left, in the dipole's cell, with a search for lower electronic states, in our DFT code, 6 runs (576 atoms): 51 to 70 s each on one H100.", "HSE06 single point of the defect in the dipole's cell, with a search for lower electronic states, in our DFT code, 5 runs (576 atoms): 102 to 113 s each on one H100.", "HSE06 single point of the host alone in the dipole's cell, with a search for lower electronic states, in our DFT code (576 atoms): 102 s on one H100.", "r²SCAN relaxation of carriers that the clean core traps, in the dipole's cell, with a search for lower electronic states, in our DFT code, 7 runs (576 atoms): 47 to 299 s each on one H100.", "HSE06 single point of carriers that the clean core traps, in the dipole's cell, with a search for lower electronic states, in our DFT code, 3 runs (576 atoms): 99 to 110 s each on one H100.", "dielectric-dependent r²SCAN hybrid single point of the defect in the dipole's cell, with a search for lower electronic states, in our DFT code (576 atoms): 145 s on one H100.", "dielectric-dependent r²SCAN hybrid single point of the host alone in the dipole's cell, with a search for lower electronic states, in our DFT code (576 atoms): 134 s on one H100.", "r²SCAN relaxation of the host alone in the perfect supercell, with a search for lower electronic states, in our DFT code (576 atoms): 46 s on one H100.", "r²SCAN relaxation of the defect in the perfect supercell, with a search for lower electronic states, in our DFT code, 4 runs (576 atoms): 45 to 56 s each on one H100.", "HSE06 single point of the defect in the perfect supercell, with a search for lower electronic states, in our DFT code (576 atoms): 103 s on one H100.", "HSE06 single point of the host alone in the perfect supercell, with a search for lower electronic states, in our DFT code (576 atoms): 96 s on one H100.", "dielectric-dependent r²SCAN hybrid single point of the defect in the perfect supercell, with a search for lower electronic states, in our DFT code (576 atoms): 138 s on one H100.", "dielectric-dependent r²SCAN hybrid single point of the host alone in the perfect supercell, with a search for lower electronic states, in our DFT code (576 atoms): 143 s on one H100."]}